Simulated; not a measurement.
{"formula": "Zr4Ru7Si6", "space_group": "Im-3m", "property": "Mössbauer parameters", "of": {"nucleus": "99Ru"}, "method": {"name": "r²SCAN", "program": "dft", "known_error": "In our tests its isomer shifts missed 11 measured ones by 0.06 mm/s on average, of a range of 1.9."}, "notes": ["The parameters are for atoms at rest. Velocities are for the γ ray of 89.4 keV. The coupling is eQVzz, for the excited level's tabulated quadrupole moment Q of +231 mb (Stone, IAEA, INDC(NDS)-0833, 2021). A site's number counts its element's sites in the structure's order.", "The isomer shift is against Ru metal, from the density at the nucleus by a straight line that is fitted to the measured shifts of 11 sites. Four of those are complex ions, which we calculated in salts of our own choice. We haven't compared this nucleus's calculated couplings with measured ones."], "values": {"sites": {"Ru1": {"isomer_shift_mm_per_s": -0.38, "quadrupole_coupling_mm_per_s": 0}, "Ru2": {"isomer_shift_mm_per_s": -0.14, "quadrupole_coupling_mm_per_s": 0.3, "Vzz_1e21_V_per_m2": 3.81, "asymmetry": 0, "Vzz_axis": "along ⟨100⟩"}}, "mean_isomer_shift_mm_per_s": -0.18}, "structure": {"cell": {"a": 8.027}, "sites": [["Zr", "8c", 0.25, 0.25, 0.25], ["Ru", "2a", 0, 0, 0], ["Ru", "12d", 0.25, 0, 0.5], ["Si", "12e", 0.3131, 0, 0]], "relaxed_in": "r²SCAN", "starting_structure": "a calculated one from the Alexandria database"}, "ground_state": {"method": "r²SCAN", "program": "dft", "energy_above_hull_meV_per_atom": 46, "magnetic_order": "none"}, "notes_on_the_results": {"notes": ["By Löwdin's projections, Ru1's d orbitals hold 7.50 electrons; Ru2's d orbitals hold 7.39 electrons, and dxy + dx²−y² − (dxz + dyz)/2 − dz² is +0.23, with z along the axis of Vzz. These counts move charge from anions to cations, so they compare only between sites with like neighbours, and to about 0.03 electron. A positive imbalance makes Vzz more positive, but uneven p orbitals, which aren't counted, often outweigh it."]}, "run_times": {"this_property": ["r²SCAN single point with electric field gradients, 2 runs (17 atoms): 21 s (7×7×7 k-mesh) and 29 s (9×9×9 k-mesh) on 4 vCPUs (Intel Xeon).", "r²SCAN single point (17 atoms, 7×7×7 k-mesh): 27 s on 4 vCPUs (Intel Xeon).", "Together these used 5.1 vCPU-minutes."]}}